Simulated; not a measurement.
{"fragment": "AlHBr2", "formula": "AlHBr2", "face": "Mo(110)", "about": "Part of a network of reactions for the thermal atomic layer deposition of Mo on itself. The slab was cut from the crystal at rev-vdW-DF2's lattice (a = 3.149 Å), and is 6.7 Å thick, with its lowest 50% of atoms held. In rev-vdW-DF2's tests of this slab with Cl, CO and an adatom, a finer k-mesh than the energies' moved an energy of adsorption by up to 0.03 eV (1.5%), a wider cell (where the site was the same) by 0.02 eV (0.8%), and more held layers by 0.02 eV (0.9%), where the percentages are of those energies' mean size. ", "method": "Plane-wave PAW DFT. rev-vdW-DF2 made the structures and vibrations, from starts that learned potentials proposed, and r²SCAN+rVV10, optB88-vdW and RPBE are single points on those structures. optB88-vdW is close kin to rev-vdW-DF2, so their agreement shows little, and RPBE has no dispersion, so it binds large fragments too weakly. A star marks what is adsorbed. Each fragment is alone in its cell on a clean face, where a film that grows is crowded and rough. Energies are electronic, with no zero-point energy unless they say so. The slab is Mo64, with its lowest 32 atoms held, in a cell of 1.12 nm² by 22.5 Å, with a dipole correction. Its k-mesh is 2×2 shifted for structures and 3×3 for energies, which are extrapolated from a Gaussian smearing of 0.2 eV. Each energy had a search for lower electronic states. rev-vdW-DF2's also tested for a magnet, and the other methods have spin only where it found one. Free molecules and solids were relaxed in rev-vdW-DF2 too, in cells and meshes of their own, and each method has one cutoff for them and the slab. Atoms count as bonded within 1.22 times the sum of their covalent radii plus 0.1 Å, and hollows of different stacking aren't told apart. Wavenumbers are with the slab held still, so by the reduced mass the stretch of a bond to one of its atoms is too low, by up to about half where that atom is much the lighter.", "search": "The learned potential PET-MAD relaxed 112 starts, which were made by docking it at random sites. It then tried 64 changes to the lowest. Another learned potential relaxed 144 more starts. DFT relaxed 5 of the proposed structures.", "known_errors": ["Against 9 binding energies of H, O and small molecules on Ru, Rh and Ir, derived from measurements, the mean absolute error was 0.33 eV (29% of the mean size) in rev-vdW-DF2, 0.49 (43%) in r²SCAN+rVV10, 0.33 (29%) in optB88-vdW and 0.29 (25%) in RPBE. In rev-vdW-DF2, all of them were too strong. RPBE's error is mostly that of NH₃ and two alkanes, which it binds too weakly or not at all. In rev-vdW-DF2, 7 differences between them of over 0.2 eV (0.61 on average) were 25% off, and 100% had the right sign. So rev-vdW-DF2 missed our pass mark (0.2 eV and 25%, with differences under 50% off and 85% right in sign). Trends between faces are barely tested. No measured case had a halogen, a precursor or a large ligand, or was on Mo or a compound.", "In all 26 whole reactions that were checked against tabulated enthalpies (of metal halides, carbonyls and RuO₄), all four methods put the way from the gaseous precursor to the film too far uphill, by a mean 1.6 to 1.9 eV a molecule (47% to 57% of the mean size). Their spread doesn't show this error, and how it's shared among the steps is unknown.", "A random 75 early fragments were searched again, about three times as hard and from another seed. In rev-vdW-DF2 that found a state over 0.1 eV lower (3% of a mean formation energy) in 6 of them, by at most 0.8 eV. The larger ones among them had had about 50 to 65 starts on PET-MAD, where later ones have 112."], "first_starts_that_became_something_else_on_PET-MAD": {"Al* + 2 Br* + H*": 48, "AlHBr* + Br*": 24, "AlH* + 2 Br*": 14, "AlBr* + Br* + H*": 10, "others": 2}, "adsorption_energy_eV": {"reaction": "AlHBr2(g) → AlHBr2*", "rev-vdW-DF2": -2.92, "r²SCAN+rVV10": -3.23, "optB88-vdW": -2.86, "RPBE": -1.96, "range": "1.27 eV, 46% of their mean size (0.37 eV without RPBE)", "signs": "agree"}, "formation_energy_eV": {"reaction": "Al(solid) + 2 HBr(g) → AlHBr2* + 0.5 H2(g)", "rev-vdW-DF2": -4.56, "r²SCAN+rVV10": -4.9, "optB88-vdW": -4.74, "RPBE": -3.59, "range": "1.31 eV, 29% of their mean size (0.34 eV without RPBE)", "signs": "agree"}, "desorption": {"about": "Whole, by detailed balance with an ideal gas, assuming that every collision sticks with no barrier, on 15 sites a nm². It may react sooner. The adsorbate's atoms vibrate harmonically on a rigid slab, with imaginary modes and those under 50 cm⁻¹ raised to that, which understates the entropy of what is loosely bound.", "°C": [200, 300, 400], "rev-vdW-DF2_zero_point_change_on_adsorbing_eV": 0.02, "free_energy_of_adsorption_at_10_Pa_eV": {"rev-vdW-DF2": [-1.61, -1.35, -1.1], "r²SCAN+rVV10": [-1.93, -1.67, -1.41], "optB88-vdW": [-1.56, -1.3, -1.04], "RPBE": [-0.65, -0.39, -0.14]}, "log10_rate_constant_per_s": {"rev-vdW-DF2": [-13.4, -8.2, -4.5], "r²SCAN+rVV10": [-16.7, -10.9, -6.9], "optB88-vdW": [-12.8, -7.7, -4.1], "RPBE": [-3.2, 0.3, 2.7], "range": [13.5, 11.2, 9.6], "range_without_RPBE": [3.9, 3.2, 2.8]}}, "in_rev-vdW-DF2": {"bonded": "Al to 4 Mo; Br to 1 Mo (×2); H to 1 Mo", "bonds_to_the_slab_Å": {"Al1–Mo(s)": [2.58, 2.69, 2.96, 2.96], "Br2–Mo(s)": [2.88], "Br3–Mo(s)": [2.88], "H4–Mo(s)": [1.84]}, "own_bonds_Å": {"Al1–Br2": 2.4, "Al1–Br3": 2.39, "Al1–H4": 1.77}, "bader_charge_e": -0.32, "bader_charges_e": {"Al1": 1.67, "Br2": -0.7, "Br3": -0.7, "H4": -0.59}, "work_function_eV": {"clean": 4.84, "with_it": 4.82}, "d_band_centre_of_the_bonded_atoms_when_clean_eV": -0.21, "largest_move_of_a_slab_atom_Å": 0.12, "wavenumbers_cm-1": "24 43 49 66 72 140 178 320 352 403 1108 1431", "poses_and_their_eV_above_it_on_the_structures_mesh": [["Al to 3 Mo; Br to 1 Mo (×2); H to 1 Mo", 0.0], ["Al to 4 Mo; Br to 1 Mo (×2); H to 1 Mo", 0.0]], "structure_Å": "Al1 0.00 0.00 2.02; Br2 -1.89 1.11 2.99; Br3 1.67 -1.42 2.99; H4 1.02 1.44 1.81; Mo(s) -0.99 -1.40 -0.05; Mo(s) -1.91 1.21 0.11; Mo(s) 1.78 -1.40 0.11; Mo(s) 0.91 1.28 -0.02"}, "doubts": ["Some of these results are doubtful; see the notes after them."], "notes_on_the_results": {"doubts": ["In DFT 3 of its 5 starts didn't stay whole, and the lowest of those became AlBr* + Br* + H*, so this minimum may be a high and short-lived one, whose energy is no guide to how strongly the face binds it."]}, "run_times": ["a search for a fragment's poses with the learned potential PET-MAD (68 atoms): 271 s on 16 vCPUs (AMD EPYC).", "relaxations with a learned potential, and not DFT (68 atoms): 27 s on one shared H100.", "rev-vdW-DF2 relaxation of a slab, 6 runs (64 to 68 atoms): 29 to 469 s each on 16 vCPUs (AMD EPYC, Intel Xeon).", "rev-vdW-DF2 single point on a slab, with a search for lower electronic states, 4 runs (64 to 68 atoms): 19 to 919 s each on 16 vCPUs (AMD EPYC, Intel Xeon).", "r²SCAN+rVV10 single point on a slab, with a search for lower electronic states, 2 runs (64 to 68 atoms): 115 to 123 s each on 16 vCPUs (AMD EPYC).", "optB88-vdW single point on a slab, with a search for lower electronic states, 2 runs (64 to 68 atoms): 37 to 71 s each on 16 vCPUs (AMD EPYC).", "RPBE single point on a slab, with a search for lower electronic states, 2 runs (64 to 68 atoms): 32 to 79 s each on 16 vCPUs (AMD EPYC, Intel Xeon).", "rev-vdW-DF2 force constants of an adsorbate by finite differences in the DFT code (68 atoms): 663 s on 16 vCPUs (Intel Xeon)."]}